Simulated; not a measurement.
{"formula": "Sr6ZnBi2", "space_group": "P-62m", "property": "electric field gradients and quadrupole couplings", "method": {"name": "r²SCAN+rVV10", "program": "dft", "known_error": "These runs use the DFT code's usual PAW data, as the ground state did."}, "notes": ["Spin–orbit coupling is left out, which can move the gradients at and beside Bi. In our tests it moved some heavy elements' by next to nothing, and Bi's in Bi₂Se₃ by over half.", "The gradients are those of the magnetic state, whose order, uneven filling of the orbitals or slight distortion can give a site a gradient or an asymmetry that the structure's symmetry forbids. Where it makes a site's atoms differ, the largest is given. An NQR line leaves out the hyperfine field of that order, which would split it.", "The remaining notes are on the crystal's structure and ground state.", "r²SCAN+rVV10 can give a metal moments that are too large, or that the real one lacks, and can choose the wrong order."], "caution": "Some of these results are doubtful; see the notes after them.", "values": {"sites": {"Sr1": {"Vzz_1e21_V_per_m2": -1.37, "asymmetry": 0.06, "isotope": "87Sr", "quadrupole_coupling_size_MHz": 10.1, "highest_NQR_line_MHz": 1.68}, "Sr2": {"Vzz_1e21_V_per_m2": 3.6, "asymmetry": 0.45, "isotope": "87Sr", "quadrupole_coupling_size_MHz": 26.5, "highest_NQR_line_MHz": 4.35}, "Zn": {"Vzz_1e21_V_per_m2": null}, "Bi": {"Vzz_1e21_V_per_m2": 5.05, "asymmetry": 0.0, "Vzz_axis": "along c", "isotope": "209Bi", "quadrupole_coupling_size_MHz": 51.6, "highest_NQR_line_MHz": 8.59}}}, "structure": {"cell": {"a": 8.918, "c": 4.983}, "sites": [["Sr", "3f", 0.4106, 0, 0], ["Sr", "3g", 0.7475, 0, 0.5], ["Zn", "1a", 0, 0, 0], ["Bi", "2d", "1/3", "2/3", 0.5]], "relaxed_in": "r²SCAN+rVV10", "starting_structure": "a calculated one from the Alexandria database"}, "ground_state": {"method": "r²SCAN+rVV10", "program": "dft", "energy_above_hull_meV_per_atom": 43, "magnetic_order": "ferromagnetic"}, "notes_on_the_results": {"notes": ["The gradients are for atoms at rest. Vzz is the tensor's principal value of largest size. A coupling is the size of eQVzz/h, for the isotope's tabulated quadrupole moment Q (Stone, IAEA, INDC(NDS)-0833, 2021, and for Bi arXiv:2503.19488). A site's number counts its element's sites in the structure's order.", "In 10²¹ V/m², Vzz comes out as +0.24 (asymmetry 0.00) at Zn. That isn't given as a value, since it changes much with the k-points.", "At Sr1 and Sr2, a coarser mesh of k-points may change the gradient by up to a quarter, or by 0.04 × 10²¹ V/m² where it is small."]}, "run_times": {"this_property": ["r²SCAN+rVV10 single point with electric field gradients (9 atoms, 1,377 k-points, spin-polarised): 3.0 min on 4 vCPUs (Intel Xeon).", "r²SCAN+rVV10 single point with electric field gradients on a coarser k-mesh as a check (9 atoms, 637 k-points, spin-polarised): 2.6 min on 4 vCPUs (Intel Xeon).", "Together these used 23 vCPU-minutes."]}}